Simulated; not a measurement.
{"title": "On LiF(100), TiCl₄ hands one Cl to one Li atom, and leaves with one of the surface's halogen atoms", "sort": "barrier of a ligand exchange", "process": "A model of a step in thermal atomic layer etching. Materials and reagents are varied systematically, so this pair needn't be a known or workable etch.", "equation": "F* + TiCl₄ → Cl* + TiFCl₃", "notation": "A star marks what is bound to the surface. Each gas is the one written molecule, though some would condense or form dimers, as those of Al and Ga do strongly.", "surface": "LiF(100). The reacting atom is one of the top Li atoms, chosen for its low coordination. It starts with 5 F as neighbours, of which no F is terminal. Only paths that hand the ligand to that atom were searched.", "series": [{"series": "On fluorides and fluorinated surfaces, TiCl₄ hands one Cl to a metal atom, and leaves with one of the surface's halogen atoms", "what_changes": "the surface", "here": "LiF(100)"}, {"series": "On LiF(100), a reagent hands one Cl to one Li atom, and leaves with one of the surface's halogen atoms", "what_changes": "the reagent", "here": "TiCl₄"}, {"series": "On LiF(100), MCl₄ hands one Cl to one Li atom, and leaves with one of the surface's halogen atoms", "what_changes": "the central atom M", "here": "Ti"}, {"series": "On LiF(100), TiL₄ hands one L to one Li atom, and leaves with one of the surface's halogen atoms", "what_changes": "the ligand L", "here": "Cl"}], "method": {"slab": "The slab was cut from the crystal, at r²SCAN+rVV10's lattice, as a stoichiometric and nonpolar one whose ending the learned potential PET-MAD chose. Both its sides were relaxed in r²SCAN+rVV10 before its lowest atoms were held. For this record DFT relaxed all but the 60 held atoms of the slab's 150 (Li₇₅F₇₅), in a periodic cell of 11.58 by 11.58 Å at 118° (1.18 nm²) that is 27.5 Å high.", "dft": "Plane-wave PAW DFT, with a cutoff of 570 eV (around which the plane waves fade out), the Γ point alone, Gaussian smearing of 0.02 eV and a dipole correction. Each gas is one molecule in a box, at the same cutoff. Structures were converged on r²SCAN+rVV10's own forces, to 0.03 eV/Å unless a doubt says otherwise, by our optimiser, in which a learned potential only chooses the next point. Each energy is then a single point with a search for lower electronic states, magnetic ones included. The values in HSE06-D3(BJ), rev-vdW-DF2, RPBE and ωB97M-V are such single points on r²SCAN+rVV10's structures, and not those methods' own minima or saddles. RPBE has no dispersion term, so can put a state that dispersion binds, as it does a large adsorbed molecule, far too high.", "search": "Paths were searched with the potential PET-MAD (PET-MAD-S 1.6, learned from r²SCAN without spin), with D3(BJ) added. From 64 choices of reacting atoms it relaxed 193 poses with the bonds half made, tried to climb from 19 of them to saddles, and drove the bonds from 20 other starts, and found 21 paths, repeats included. The choices were of these sorts: Ti goes to a bridging F of the same Li atom; Ti goes to a bridging F that isn't bonded to that Li atom. 6 of the lowest paths were then tried in DFT. The record gives one that runs downhill from the gas if there is one, and otherwise the lowest, preferring those without side reactions. Each saddle has a negative curvature in DFT, and was followed down on both sides. A lower path, or another reaction altogether, may exist. Any barrier between the gas and the path's start wasn't searched for in DFT. Where a path's products lie above its saddle, it was ranked mostly by their energy in the potential. The potential also searched for deeper bound states, from about 30 starts in which the ligand had already passed. In r²SCAN+rVV10, none had a rise to the products over 0.1 eV above the path's largest. The lowest minimum of the search for adsorbed states was set aside by a later check, since the gas is already well on its way to a product there.", "zero_point_terms": "They are harmonic, from the vibrations of 15 atoms at and around the reacting bonds, with all the others held.", "warnings": "The optimiser's points go through the program's interface for dynamics, which can warn of a trajectory's energy whenever the search jumps to an unrelated structure. A real change of electronic state at a given structure shows against its single point, and is then listed as a doubt."}, "known_errors": ["This sort missed our check against the temperatures at which chlorosilanes begin to exchange Cl for F on fluoride powders, which tests only an order. Over 14 cases, the path's highest point over the free reagent in r²SCAN+rVV10 put 16 of 22 like pairs (73%) in the measured order, where the mark was 75% and chance gives 50%. No other reagent or sort of surface was tested. Si(CH₃)₄, which doesn't react, lay above SiCl₄ on 5 of the 5 fluorides that have both values, where the mark was 5 of 6. No single step's measured barrier was found.", "A search with twice the effort and another seed led DFT to a highest saddle or a product over 0.1 eV lower in 8 of 28 repeated cases (by up to 1.19 eV), and to another sort of outcome in 3. On bare oxides alone, it found a lower one in 4 of 7. A finer k-mesh changed 14 cases' energies by 0.003 eV on average (0.4% of their mean size), and by at most 0.01.", "Molecules and crystals passed our check of the changes between like cases, against measured or tabulated enthalpies, which include the vibrations that these energies lack. r²SCAN+rVV10's mean errors, with their shares of the enthalpies' mean size, were 0.17 eV (5%) for 19 sublimations of halides, 0.10 eV (9%) for 13 gaseous dimers and adducts, 0.31 eV (33%) for 9 gas reactions that each exchange two to four F for Cl (half of it from InF₃ alone) and 0.33 eV (35%) for 4 reactions that form gaseous acetylacetonates. In the first two groups its values mostly lie above the enthalpies. On r²SCAN+rVV10's structures the four shares were 4, 8, 50 and 52% in HSE06-D3(BJ); 11, 10, 39 and 46% in rev-vdW-DF2; 43, 42, 41 and 53% in RPBE; 4, 5, 35 and 24% in ωB97M-V.", "Energies are electronic ones, extrapolated to no smearing, with no zero-point, thermal or entropy terms and no spin–orbit coupling. They hold for this slab and coverage, and the slab's size wasn't varied for this case."], "doubts": ["Some of these results are doubtful; see the notes after them."], "reacting_bonds": {"site_and_mechanism": "Ti goes to a bridging F of the same Li atom", "bonds_to_form": ["Cl152–Li52", "Ti151–F122"], "bonds_to_break": ["Ti151–Cl152"], "bonds_free_to_break_or_stay": ["F122–Li52"]}, "outcome": "One saddle was found on the path. After that the atoms had to be dragged into the product's bonding, and fell out of it when they were let go, so the path's end is no minimum. The path's end lies 0.44 eV above the saddle, so the whole step needs more than its barrier. The step's largest rise is from intermediate 1 to the products apart.", "values": [{"quantity": "barrier, for a part of the step", "definition": "The energy of the saddle less that of the path's start.", "eV": {"r²SCAN+rVV10": 0.03, "HSE06-D3(BJ)": 0.03, "rev-vdW-DF2": 0.06, "RPBE": 0.18, "ωB97M-V": 0.04}, "agreement": "The slab's 4 methods with dispersion span 0.03 eV.", "zero_point_term_to_add_eV": {"r²SCAN+rVV10": -0.01}}, {"quantity": "saddle's energy from the gas, for a part of the step", "definition": "The energy of the saddle less that of the reactants apart. It's negative where the saddle lies below the gas's level.", "eV": {"r²SCAN+rVV10": -0.4, "HSE06-D3(BJ)": -0.69, "rev-vdW-DF2": -0.24, "RPBE": 0.47, "ωB97M-V": -0.37}, "agreement": "The slab's 4 methods with dispersion agree on the sign, and span 0.45 eV, or 112% of r²SCAN+rVV10's value. RPBE, without dispersion, has the opposite sign to r²SCAN+rVV10.", "zero_point_term_to_add_eV": {"r²SCAN+rVV10": 0.0}}, {"quantity": "largest rise", "definition": "Each method's own largest rise from one state to a later one, between the reactants and the products, among the states that it calculated. In r²SCAN+rVV10 it's from intermediate 1 to the products apart.", "eV": {"r²SCAN+rVV10": 0.68, "HSE06-D3(BJ)": 0.86, "rev-vdW-DF2": 0.54, "RPBE": 0.47, "ωB97M-V": 0.58}, "agreement": "The slab's 4 methods with dispersion span 0.32 eV, or 47% of r²SCAN+rVV10's value.", "zero_point_term_to_add_eV": {"r²SCAN+rVV10": -0.01}}, {"quantity": "adsorption energy", "definition": "The energy of intermediate 1 less that of the reactants apart. It's negative where the gas binds. That state is a chemically bound adduct, with Ti151–F122 formed. Only places near the reacting sites were searched.", "eV": {"r²SCAN+rVV10": -0.6, "HSE06-D3(BJ)": -0.9, "rev-vdW-DF2": -0.38, "RPBE": 0.39, "ωB97M-V": -0.56}, "agreement": "The slab's 4 methods with dispersion agree on the sign, and span 0.52 eV, or 87% of r²SCAN+rVV10's value. RPBE, without dispersion, has the opposite sign to r²SCAN+rVV10.", "zero_point_term_to_add_eV": {"r²SCAN+rVV10": 0.01}}, {"quantity": "reaction energy", "definition": "The energy of the products apart less that of the reactants apart. It's negative where the step releases energy. The surface after was relaxed from this path's end, and may not be in its lowest form.", "eV": {"r²SCAN+rVV10": 0.08, "HSE06-D3(BJ)": -0.05, "rev-vdW-DF2": 0.16, "RPBE": 0.2, "ωB97M-V": 0.02}, "agreement": "The slab's 4 methods with dispersion disagree on the sign, and span 0.21 eV. RPBE, without dispersion, has the same sign as r²SCAN+rVV10.", "zero_point_term_to_add_eV": {"r²SCAN+rVV10": 0.0}}], "notes": ["Where two minima follow each other on the path, the saddle between them wasn't located. They can differ in conformation or in bonding.", "The potential also found a route to the products apart with no saddle, whose top it puts at -0.1 eV, so the gas may be able to leave without crossing this one.", "No rate is given, since the barrier or the vibrations that were calculated don't support one."], "states": {"about": "All of these are r²SCAN+rVV10's, unless a key names another method. An atom's number is its place in the cell, and a bonded neighbour is any atom within about 1.3 times the sum of the covalent radii, which at a saddle can be a mere contact. Energies count from the surface before the step, with any arriving gas far away. An imaginary wavenumber is from DFT's curvature along a direction that the optimiser's model gave, so its size is a lower limit. A slab's gap and edges are those of the whole thin slab at its k-points, surface states and underside included, so they aren't the material's own. Where a molecule has no bound empty level, its LUMO is a state of its box. The dipole is the whole cell's, and is positive where its positive end is on top.", "in_order": [{"state": "the surface before the step", "is": "a minimum", "lengths_Å": {"F122–Li52": 1.99}, "bonded_neighbours_Å": {"Li52": "F110 1.95, F129 1.99, F124 1.99, F122 1.99, F123 1.99", "F122": "Li75 1.98, Li58 1.99, Li52 1.99, Li74 1.99, Li50 2.00"}, "bader_charges_e": {"Li52": 0.92, "F122": -0.91}, "gap_eV": {"r²SCAN+rVV10": 7.77, "HSE06-D3(BJ)": 8.75}, "band_edges_from_the_vacuum_eV": {"r²SCAN+rVV10": {"highest_filled": -8.18, "lowest_empty": -0.41}, "HSE06-D3(BJ)": {"highest_filled": -9.27, "lowest_empty": -0.53}}, "dipole_e_Å": -0.02}, {"state": "the arriving gas", "is": "a molecule of TiCl₄", "lengths_Å": {"Ti151–Cl152": 2.17}, "bonded_neighbours_Å": {"Ti151": "Cl152 2.17, Cl155 2.17, Cl154 2.17, Cl153 2.17", "Cl152": "Ti151 2.17"}, "bader_charges_e": {"Ti151": 2.03, "Cl152": -0.51}, "homo_lumo_gap_eV": {"r²SCAN+rVV10": 4.07, "HSE06-D3(BJ)": 5.11}}, {"state": "the path's start", "is": "a minimum", "energy_eV": -0.43, "lengths_Å": {"Cl152–Li52": 2.88, "Ti151–F122": 3.49, "Ti151–Cl152": 2.17, "F122–Li52": 2.0}, "bonded_neighbours_Å": {"Li52": "F110 1.95, F123 1.99, F124 1.99, F129 1.99, F122 2.00, Cl152 2.88", "F122": "Li58 2.00, Li74 2.00, Li52 2.00, Li75 2.00, Li50 2.05", "Ti151": "Cl155 2.17, Cl152 2.17, Cl154 2.18, Cl153 2.18", "Cl152": "Ti151 2.17, Li52 2.88"}, "bader_charges_e": {"Li52": 0.91, "F122": -0.92, "Ti151": 2.03, "Cl152": -0.51, "sum over the atoms from the gas": 0.0}, "gap_eV": {"r²SCAN+rVV10": 3.6, "HSE06-D3(BJ)": 4.97}, "dipole_e_Å": 0.0}, {"state": "the saddle", "is": "a saddle", "energy_eV": -0.4, "lengths_Å": {"Cl152–Li52": 2.68, "Ti151–F122": 2.87, "Ti151–Cl152": 2.18, "F122–Li52": 2.03}, "angles_deg": {"Ti151–Cl152–Li52": 95, "F122–Li52–Cl152": 90, "Cl152–Ti151–F122": 82, "Li52–F122–Ti151": 93}, "imaginary_wavenumber_per_cm": 79, "bonded_neighbours_Å": {"Li52": "F110 1.96, F123 1.97, F129 2.00, F124 2.00, F122 2.03, Cl152 2.68", "F122": "Li52 2.03, Li58 2.04, Li74 2.04, Li75 2.06, Li50 2.33", "Ti151": "Cl155 2.17, Cl152 2.18, Cl153 2.19, Cl154 2.19", "Cl152": "Ti151 2.18, Li52 2.68"}, "bader_charges_e": {"Li52": 0.91, "F122": -0.91, "Ti151": 2.05, "Cl152": -0.52}, "gap_eV": {"r²SCAN+rVV10": 3.63, "HSE06-D3(BJ)": 4.76}, "dipole_e_Å": -0.21, "other_bonds_since_the_reactants": "Li58–Cl154 and Li74–Cl153 formed"}, {"state": "intermediate 1", "is": "a minimum", "energy_eV": -0.6, "lengths_Å": {"Cl152–Li52": 2.61, "Ti151–F122": 2.06, "Ti151–Cl152": 2.2, "F122–Li52": 2.12}, "bonded_neighbours_Å": {"Li52": "F123 1.91, F129 2.00, F124 2.00, F110 2.00, F122 2.12, Cl152 2.61", "F122": "Ti151 2.06, Li52 2.12, Li58 2.20, Li74 2.21, Li75 2.36", "Ti151": "F122 2.06, Cl152 2.20, Cl155 2.21, Cl153 2.24, Cl154 2.25", "Cl152": "Ti151 2.20, Li52 2.61"}, "bader_charges_e": {"Li52": 0.91, "F122": -0.84, "Ti151": 2.11, "Cl152": -0.54}, "gap_eV": {"r²SCAN+rVV10": 3.22, "HSE06-D3(BJ)": 4.32}, "dipole_e_Å": -0.72, "other_bonds_since_the_reactants": "Li58–Cl154 and Li74–Cl153 formed, and Li50–F122 parted"}, {"state": "the path's end", "is": "no minimum, but the point to which the atoms were dragged", "energy_eV": 0.03, "lengths_Å": {"Cl152–Li52": 2.38, "Ti151–F122": 1.74, "Ti151–Cl152": 5.22, "F122–Li52": 5.26}, "other_bonds_since_the_reactants": "Li58–Cl152, Li74–Cl152 and Li75–Cl152 formed, and Li50–F122, Li58–F122, Li74–F122 and Li75–F122 parted"}, {"state": "the surface after the step", "is": "a minimum", "lengths_Å": {"Cl152–Li52": 2.37}, "bonded_neighbours_Å": {"Li52": "F123 1.88, F110 2.00, F129 2.04, F124 2.04, Cl152 2.37", "Cl152": "Li74 2.36, Li58 2.37, Li75 2.37, Li52 2.37"}, "bader_charges_e": {"Li52": 0.91, "Cl152": -0.88}, "gap_eV": {"r²SCAN+rVV10": 6.59, "HSE06-D3(BJ)": 7.15}, "band_edges_from_the_vacuum_eV": {"r²SCAN+rVV10": {"highest_filled": -7.44, "lowest_empty": -0.85}, "HSE06-D3(BJ)": {"highest_filled": -8.11, "lowest_empty": -0.96}}, "dipole_e_Å": -0.3, "other_bonds_since_the_reactants": "Li58–Cl152, Li74–Cl152 and Li75–Cl152 formed"}, {"state": "the leaving gas", "is": "a molecule of TiCl₃F", "lengths_Å": {"Ti151–F122": 1.74}, "bonded_neighbours_Å": {"F122": "Ti151 1.74", "Ti151": "F122 1.74, Cl153 2.18, Cl154 2.18, Cl155 2.18"}, "bader_charges_e": {"F122": -0.59, "Ti151": 2.13}, "homo_lumo_gap_eV": {"r²SCAN+rVV10": 4.17, "HSE06-D3(BJ)": 5.21}}]}, "structures": {"about": "Positions in Å of the reacting groups and the atoms that hold them, with the vacuum along +z. The minima and saddles are r²SCAN+rVV10's. The slab is periodic in its plane, so two bonded atoms may be printed a cell apart.", "the path's start": "Li50 6.81 7.49 11.99; Li52 5.79 5.78 13.94; Li58 5.11 8.52 13.94; Li74 8.53 6.47 13.95; Li75 7.84 9.21 13.93; F110 5.79 5.79 11.98; F122 6.81 7.49 14.03; F123 4.76 4.08 13.97; F124 7.50 4.77 13.99; F129 4.09 6.81 13.99; Ti151 6.61 7.17 17.50; Cl152 5.55 5.42 16.79; Cl153 8.69 7.11 16.85; Cl154 5.61 8.99 16.85; Cl155 6.59 7.14 19.67", "the saddle": "Li50 6.81 7.49 11.95; Li52 5.77 5.76 13.96; Li58 5.09 8.53 13.98; Li74 8.54 6.46 13.98; Li75 7.85 9.22 13.95; F110 5.80 5.81 12.00; F122 6.80 7.47 14.28; F123 4.76 4.07 13.95; F124 7.50 4.76 13.98; F129 4.08 6.82 13.98; Ti151 6.65 7.22 17.14; Cl152 5.57 5.40 16.61; Cl153 8.79 7.15 16.72; Cl154 5.55 9.07 16.71; Cl155 6.61 7.17 19.31", "the surface after the step": "Li50 6.81 7.50 11.90; Li52 5.72 5.67 14.02; Li58 4.99 8.59 14.02; Li74 8.64 6.41 14.02; Li75 7.90 9.33 14.02; F110 5.81 5.81 12.03; F123 4.75 4.06 13.99; F124 7.51 4.69 13.96; F129 4.02 6.79 13.96; Cl152 6.82 7.50 15.06"}, "notes_on_the_results": {"doubts": ["Off the path, the search met a minimum at -0.61 eV in r²SCAN+rVV10, in which bonds have already changed (Li70–Cl153, Li71–Cl153, Li74–Cl153, Li75–Cl153 and F133–Ti151 formed, and Li70–F133, Li71–F133, Li72–F133 and Li75–F133 parted). So there may be an easier way, and no value counts from it."]}, "run_times": ["search for a molecule's low forms with the learned potential OrbMol-v2, 2 runs (5 atoms): 14 to 16 s each on 8 vCPUs (AMD EPYC).", "search for the step's paths with the learned potential PET-MAD and D3(BJ) (155 atoms): 7,632 s on 16 vCPUs (AMD EPYC).", "r²SCAN+rVV10 relaxation, with the learned potential PET-MAD choosing the steps, 9 runs (150 to 155 atoms): 31 to 186 s each on 16 vCPUs (AMD EPYC, Intel Xeon, Intel Xeon 6975P-C).", "r²SCAN+rVV10 single point, with a search for lower electronic states, 13 runs (150 to 155 atoms): 37 to 173 s each on 16 vCPUs (AMD EPYC, AMD EPYC 9755, Intel Xeon, Intel Xeon 6975P-C).", "r²SCAN+rVV10 relaxation of a molecule in the DFT code, with the learned potential PET-MAD choosing the steps, 3 runs (5 atoms): 20 to 36 s each on 8 vCPUs (AMD EPYC, Intel Xeon).", "r²SCAN+rVV10 single point of a molecule in the DFT code, with a search for lower electronic states, 5 runs (5 atoms): 30 to 44 s each on 8 vCPUs (AMD EPYC, AMD EPYC 9755).", "r²SCAN+rVV10 search for saddles and their ends in the DFT code, with the learned potential PET-MAD choosing the steps (155 atoms): 6,365 s on 16 vCPUs (AMD EPYC).", "rev-vdW-DF2 single point of a molecule in the DFT code, with a search for lower electronic states, 4 runs (5 atoms): 15 to 27 s each on 8 vCPUs (AMD EPYC).", "RPBE single point of a molecule in the DFT code, with a search for lower electronic states, 4 runs (5 atoms): 8 to 14 s each on 8 vCPUs (AMD EPYC).", "HSE06-D3(BJ) single point of a molecule in the DFT code, with a search for lower electronic states, 2 runs (5 atoms): 21 to 23 s each on 8 vCPUs (AMD EPYC).", "ωB97M-V single point of a molecule in the DFT code, with a search for lower electronic states, 2 runs (5 atoms): 53 to 58 s each on 8 vCPUs (AMD EPYC).", "rev-vdW-DF2 single point, with a search for lower electronic states, 2 runs (150 atoms): 28 to 60 s each on 16 vCPUs (AMD EPYC).", "RPBE single point, with a search for lower electronic states, 2 runs (150 atoms): 17 to 54 s each on 16 vCPUs (AMD EPYC, Intel Xeon).", "HSE06-D3(BJ) single point, with a search for lower electronic states (150 atoms): 21 s on one H200.", "ωB97M-V single point, with a search for lower electronic states (150 atoms): 25 s on one H200.", "rev-vdW-DF2 single points on 3 structures in the DFT code, with a search for lower electronic states (155 atoms): 201 s on 16 vCPUs (AMD EPYC 9755).", "RPBE single points on 3 structures in the DFT code, with a search for lower electronic states (155 atoms): 106 s on 16 vCPUs (AMD EPYC 9755).", "HSE06-D3(BJ) single points on 3 structures in the DFT code, with a search for lower electronic states (155 atoms): 39 s on one H100.", "ωB97M-V single points on 3 structures in the DFT code, with a search for lower electronic states (155 atoms): 64 s on one H100.", "r²SCAN+rVV10 force constants by finite differences in the DFT code, 6 runs (150 to 155 atoms): 1,240 to 3,247 s each on 16 vCPUs (AMD EPYC 9755, Intel Xeon 6975P-C).", "r²SCAN+rVV10 force constants by finite differences in the DFT code, 2 runs (5 atoms): 84 to 97 s each on 8 vCPUs (AMD EPYC).", "search for bound states with the learned potential PET-MAD and D3(BJ), 2 runs (155 atoms): 226 to 308 s each on 16 vCPUs (AMD EPYC, Intel Xeon).", "rev-vdW-DF2 single points on 2 structures in the DFT code, with a search for lower electronic states (155 atoms): 142 s on 16 vCPUs (AMD EPYC 9755).", "RPBE single points on 2 structures in the DFT code, with a search for lower electronic states (155 atoms): 66 s on 16 vCPUs (Intel Xeon 6975P-C).", "HSE06-D3(BJ) single points on 2 structures in the DFT code, with a search for lower electronic states (155 atoms): 32 s on one H100.", "ωB97M-V single points on 2 structures in the DFT code, with a search for lower electronic states (155 atoms): 49 s on one H100.", "search for low forms with the learned potential PET-MAD and D3(BJ) (150 atoms): 1,852 s on 16 vCPUs (AMD EPYC).", "HSE06-D3(BJ) single point, with a search for lower electronic states (150 atoms): 218 s on 16 vCPUs (AMD EPYC).", "ωB97M-V single point, with a search for lower electronic states (150 atoms): 741 s on 16 vCPUs (AMD EPYC).", "r²SCAN+rVV10 relaxation of a molecule in the DFT code, with the learned potential OrbMol-v2 choosing the steps, 2 runs (5 atoms): 15 to 17 s each on 16 vCPUs (AMD EPYC).", "HSE06-D3(BJ) single point of a molecule in the DFT code, with a search for lower electronic states (5 atoms): 10 s on one H100.", "ωB97M-V single point of a molecule in the DFT code, with a search for lower electronic states, 2 runs (5 atoms): 13 to 16 s each on one H200.", "HSE06-D3(BJ) single point of a molecule in the DFT code, with a search for lower electronic states (5 atoms): 14 s on one H200."]}